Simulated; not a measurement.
{"formula": "Sb2S3", "space_group": "P2_1/m", "property": "Seebeck coefficient against doping and temperature", "of": {"carriers": "holes"}, "method": {"name": "Boltzmann equation at a constant relaxation time, on r²SCAN's bands with spin–orbit coupling and without rVV10", "program": "The DFT code and BoltzTraP2 26.3.1", "known_error": "In our only tests with gaps over 1 eV in r²SCAN, on three oxides and TiCoSb, whose gaps reach 2.2 eV, it fell short of all 14 measured coefficients, typically by a third. Our checks add no k-points between the lines that a note describes, so a value can occasionally be off by several times what they show, above all where many bands cross near an edge, as in a supercell."}, "notes": ["Each mass is that of one parabolic band with as many holes and the same conductivity or Seebeck coefficient. Those are of the holes alone, and count the undoped crystal's own among them.", "The values without an axis are for grains of all orientations side by side. In so low a symmetry the axes are the conductivity's principal ones, which are found anew at each doping and temperature.", "While one sign of carrier conducts, the coefficient depends on how the relaxation time changes with energy, and not on its length. The second set of values has scattering in proportion to the density of states, which in doped crystals missed measurements by more, nearly always falling short, and sometimes had the wrong sign.", "Doping only moves the Fermi level in the static crystal's bands, which is crude at 10²¹ per cm³. Phonon drag and polarons are left out, and whether the crystal can be so doped or so heated isn't calculated.", "The remaining notes are on the crystal's structure and ground state.", "Without spin–orbit coupling, a narrow gap in r²SCAN+rVV10 of a compound of Sb, Te, Hg or Tl can be too wide as well as too narrow."], "caution": "Some of these results are doubtful; see the notes after them.", "structure": {"cell": {"a": 7.884, "b": 3.828, "c": 8.368, "beta": 93.94}, "sites": [["Sb", "2e", 0.0416, 0.25, 0.199], ["Sb", "2e", 0.597, 0.25, 0.3232], ["S", "2e", 0.1519, 0.25, 0.6528], ["S", "2e", 0.6405, 0.25, 0.6173], ["S", "2e", 0.8145, 0.25, 0.975]], "relaxed_in": "r²SCAN+rVV10", "starting_structure": "a calculated one from the Alexandria database"}, "values": {"net_doping_per_cm3": [1e+18, 1e+19, 1e+20, 1e+21], "seebeck_coefficient_microvolt_per_K": {"300 K": [515, 319, 143, 51], "600 K": [623, 425, 237, 104], "900 K": [600, 498, 306, 146]}, "seebeck_coefficient_with_scattering_by_density_of_states_microvolt_per_K": {"300 K": [449, 255, 88, -7], "600 K": [546, 349, 159, 19], "900 K": [493, 410, 217, 56]}, "seebeck_coefficient_by_axis_microvolt_per_K": {"best conducting": {"300 K": [509, 313, 133, 36], "600 K": [606, 408, 218, 87], "900 K": [598, 479, 287, 132]}, "second": {"300 K": [536, 342, 176, 73], "600 K": [670, 472, 283, 127], "900 K": [634, 537, 343, 164]}, "third": {"300 K": [536, 340, 164, 69], "600 K": [651, 454, 264, 136], "900 K": [473, 532, 341, 178]}}, "conductivity_over_relaxation_time_1e18_per_ohm_m_s": {"300 K": [0.069, 0.68, 6.0, 33], "600 K": [0.05, 0.5, 4.7, 31], "900 K": [0.042, 0.38, 3.6, 28]}, "conductivity_over_relaxation_time_by_axis_1e18_per_ohm_m_s": {"best conducting": {"300 K": [0.16, 1.6, 14, 58], "600 K": [0.11, 1.1, 9.8, 54], "900 K": [0.082, 0.74, 7.0, 48]}, "second": {"300 K": [0.035, 0.35, 3.4, 36], "600 K": [0.035, 0.35, 3.5, 33], "900 K": [0.036, 0.32, 3.2, 30]}, "third": {"300 K": [0.0087, 0.087, 0.86, 5.5], "600 K": [0.0077, 0.077, 0.75, 6.1], "900 K": [0.0084, 0.068, 0.66, 5.9]}}, "undoped_seebeck_coefficient_microvolt_per_K": {"600 K": -133, "900 K": -111}, "undoped_seebeck_coefficient_with_scattering_by_density_of_states_microvolt_per_K": {"600 K": -272, "900 K": -209}, "undoped_seebeck_coefficient_by_axis_microvolt_per_K": {"best conducting": {"600 K": 33, "900 K": -35}, "second": {"600 K": -305, "900 K": -136}, "third": {"600 K": -594, "900 K": -414}}, "undoped_conductivity_over_relaxation_time_1e18_per_ohm_m_s": {"600 K": 0.00034, "900 K": 0.02}, "undoped_conductivity_over_relaxation_time_by_axis_1e18_per_ohm_m_s": {"best conducting": {"600 K": 0.00061, "900 K": 0.035}, "second": {"600 K": 0.00028, "900 K": 0.018}, "third": {"600 K": 0.00012, "900 K": 0.0073}}, "undoped_carriers_of_each_sign_per_cm3": {"600 K": 2900000000000000.0, "900 K": 2.2e+17}, "fermi_level_below_the_valence_band_top_eV": {"300 K": [-0.09, -0.03, 0.05, 0.21], "600 K": [-0.25, -0.13, 0.0, 0.18], "900 K": [-0.44, -0.26, -0.08, 0.15]}, "conductivity_mass_in_electron_masses": {"300 K": [0.41, 0.41, 0.47, 0.85], "600 K": [0.56, 0.57, 0.6, 0.9], "900 K": [0.74, 0.75, 0.78, 1.0]}, "seebeck_mass_in_electron_masses": {"300 K": [1.2, 1.2, 1.2, 1.7], "600 K": [1.4, 1.4, 1.4, 1.9], "900 K": [1.6, 1.6, 1.7, 2.0]}, "highest_power_factor_over_relaxation_time_1e10_W_per_m_K2_s": {"300 K": 12, "600 K": 34, "900 K": 60}, "doping_at_that_power_factor_per_cm3": {"300 K": 9e+19, "600 K": 1e+21, "900 K": 1e+21}, "seebeck_coefficient_at_that_power_factor_microvolt_per_K": {"300 K": 148, "600 K": 104, "900 K": 146}, "gap_of_these_bands_eV": 1.08}, "ground_state": {"method": "r²SCAN+rVV10", "program": "dft", "energy_above_hull_meV_per_atom": 56, "magnetic_order": "none"}, "notes_on_the_results": {"notes": ["The undoped crystal's own electrons and holes change the coefficient by 10 μV/K or more up to 10¹⁸ per cm³ at 900 K, and the second set's often at heavier doping and lower temperature too. Those values hang on the gap, and on giving electrons and holes the same relaxation time. r²SCAN usually makes a gap too narrow.", "The bands have a gap of 1.08 eV, against a gap of 1.11 eV without spin–orbit coupling.", "Within 0.3 eV of their top, the valence bands have maxima at a point near k = (0.15, 0, 0.08) (2 valleys), at a point near k = (0, 0.38, 0.5) (2 valleys, 0.09 eV lower) and at Γ (one valley, 0.23 eV lower). Here k is in the reciprocal axes of the conventional cell. Valleys with a barrier of under 15 meV between them count as one. Where two bands cross, the interpolation can make the crossing look like a valley.", "The sums count the calculated bands' states within 1.2 eV of the band edges, with BoltzTraP2's limit on the Fermi function's argument (fd._FD_XMAX) set to 60. For the second set, our script finds the mean squared velocity at each energy in bins of 0.005 meV, on up to eight randomly shifted k-meshes.", "BoltzTraP2 interpolated the bands from 1,710 k-points that symmetry leaves distinct, and misses further points near the edges by about 1 meV. The crystal's lattice planes lie up to 8.3 Å apart, so each k-point near a band edge was put on a line of 12 across the zone, at right angles to those planes. As a check, the sums were repeated with lines of half as many, and with a Fourier series that is smoother from one line to the next, each time with other random shifts. That changes the given tables of Seebeck coefficients and conductivities by 3% or less, with a coefficient's size taken as at least 86 μV/K and at most 500.", "The undoped values hang on the gap, and the coefficient above all on the assumption that electrons and holes have the same relaxation time. At 600 K they hold only for a perfect crystal, since a real one's defects can outnumber so few carriers. At 300 K so few carriers cross the gap that they aren't given.", "The highest power factor is sought among the dopings of 10¹⁷ to 10²¹ per cm³ that give the coefficient the carriers' own sign, and leave the Fermi level within 0.5 eV of the gap. At 600 and 900 K it is still rising at one of those limits.", "The remaining notes are on the crystal's structure and ground state.", "The crystal lies 56 meV per atom above another structure of this formula, one from the Materials Project in space group Pnma, whose strongest bonds, judged by their lengths, form chains."]}, "run_times": {"this_property": ["r²SCAN single point, 2 runs (10 atoms): 5 s (36 k-points) and 9 s (150 k-points) on 4 vCPUs (AMD EPYC).", "r²SCAN single point with band energies (10 atoms, 36 k-points, bands at 102 k-points): 8 s on 16 vCPUs (AMD EPYC).", "r²SCAN single point with band energies, 4 runs (10 atoms, 36 k-points): from 6 s (bands at 35 k-points) to 20 s (bands at 69 k-points) on 4 vCPUs (AMD EPYC), summing to 48 s.", "r²SCAN+SOC single point with band energies, 9 runs (10 atoms, 36 k-points): from 13 s (bands at 48 k-points) to 2.0 min (bands at 227 k-points) on 16 vCPUs, summing to 9.8 min.", "BoltzTraP2, band interpolation and Boltzmann transport, 3 runs (10 atoms, 9 bands): from 57 s to 80 s (both of those: 1,710 irreducible k-points) on 4 vCPUs (AMD EPYC), summing to 3.5 min.", "BoltzTraP2, band interpolation and search for valleys (10 atoms, 9 bands, 580 irreducible k-points): 18 s on 4 vCPUs (Intel Xeon).", "Together these used 3.0 vCPU-hours."]}}